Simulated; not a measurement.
{"formula": "Cu2CoSnS4", "space_group": "I-42m", "property": "the electronic and static permittivities, Born charges and optical vibrations at Γ", "method": {"name": "the dielectric response, starting from the crystal as relaxed in PBE0", "program": "our DFT code", "as_run": ["Our DFT code calculated the response to a field and the vibrations at Γ by perturbation theory in PBE0, for the relaxed crystal, in its magnetic order and averaged over that order's domains. The force constants come from a coarser k-mesh than usual, on which soft polar vibrations come out too soft."], "in_general": "Perturbation theory gives the electronic permittivity and, except in most magnets, the Born charges. Where it can't take the ground state's functional, another stands in. Harmonic vibrations give the ions' part. Against measurements, r²SCAN's electronic permittivity was typically 5% off (HSE06's 2%), at worst 31% high or 66% low, and the top frequency 3%. Across 120 crystals, r²SCAN's static permittivity was typically 4% off below 20, and 21% above. Our DFT code gives the electrons' response and force constants. A repeat uses VASP. Our own scripts take slopes where runs give only forces or Berry phases, impose symmetry and sum rules, find the modes, and apply Gonze and Lee's formulas."}, "caution": "Some of these results are doubtful; see the notes after them.", "structure": {"cell": {"a": 5.415, "c": 10.875}, "sites": [["Cu", "4d", 0, 0.5, 0.25], ["Co", "2a", 0, 0, 0], ["Sn", "2b", 0, 0, 0.5], ["S", "8i", 0.2429, 0.2429, 0.1294]], "relaxed_in": "PBE0", "starting_structure": "a measured one from the Crystallography Open Database"}, "values": {"electronic_permittivity": null, "static_permittivity": null, "refractive_index": null, "birefringence": null, "lowest_optical_vibration_at_Γ_in_cm⁻¹": null, "highest_vibration_at_Γ_without_the_longitudinal_shift_in_cm⁻¹": null, "highest_vibration_at_Γ_with_the_longitudinal_shift_in_cm⁻¹": null}, "notes_on_the_results": {"notes": ["Our DFT code calculated the response to a field and the vibrations at Γ by perturbation theory in PBE0, for the relaxed crystal, in its magnetic order and averaged over that order's domains. The force constants come from a coarser k-mesh than usual, on which soft polar vibrations come out too soft.", "This tool's values are printed only as calculated, and are too unsure to count as results. The response to a field didn't converge with the k-points of our usual mesh, and a run on a finer one gave no result.", "Electronic permittivity ε∞, with the ions held: 6.59 in the plane of a and b and 6.78 along c, with a mean of 6.65. Well below the gap and above the vibrations, the mean gives a refractive index of 2.579, and the birefringence is 0.038, with the higher index for a field along c.", "Born charges in e, as means over directions: Cu +0.75, Co +1.68 (principal values +1.26, +1.89 and +1.89), Sn +3.18, S −1.59 (principal values −2.21, −1.44 and −1.13).", "Static permittivity, with the ions free and the cell held: 8.80 in the plane of a and b and 8.29 along c, with a mean of 8.63. Of the 1.98 that the ions add to the mean, 0.61 comes from the vibration at 242 cm⁻¹ (kinetic energy 76% S and 20% Cu), 0.41 from that at 346 cm⁻¹ (82% S and 17% Sn) and 0.31 from that at 299 cm⁻¹ (76% S and 22% Co). The polar vibrations' mean frequency, weighted by what each adds and taken over inverse squares, is 233 cm⁻¹. That leaves out those under 105 cm⁻¹, which together add only 0.08.", "Optical vibrations at Γ, without the longitudinal shift, in cm⁻¹: 81* (×2), 83, 105* (×2), 112*, 150*, 171* (×2), 242* (×2), 269, 298, 299* (×2), 299, 318*, 332, 346* (×2), 357*. Those marked * are infrared-active. The lowest one's kinetic energy is 51% Cu, 23% Sn, 15% S and 11% Co, and the highest one's 85% S and 13% Sn. With the field that a long polar wave brings, the highest frequency in any direction is 367 cm⁻¹, and that vibration's kinetic energy is 78% S and 18% Sn."], "on_the_method": {"caveats": ["This tool's values are printed only as calculated, and are too unsure to count as results."]}}, "run_times": {"this_calculation": ["Our DFT code, PBE0 DFPT Γ-point phonons with their ground state (16 atoms, 15 k-points, spin-polarised): 3.2 h on 32 vCPUs (AMD EPYC).", "Our DFT code, PBE0 single point (16 atoms, 30 k-points, spin-polarised): 1.9 min on 16 vCPUs (Intel Xeon).", "Our DFT code, PBE0 DFPT permittivity and Born charges with their ground state (16 atoms, 30 k-points, spin-polarised): 27 min on 32 vCPUs (AMD EPYC).", "Our DFT code, PBE0 DFPT permittivity and Born charges with their ground state, unfinished (16 atoms, 135 k-points, spin-polarised): 11 h on 32 vCPUs (AMD EPYC).", "Together these used 473 vCPU-hours."]}}